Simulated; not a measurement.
{"formula": "FePt2Cu", "space_group": "R-3m", "property": "Bader charges", "method": {"name": "r²SCAN, with Bader's analysis of the density", "program": "our DFT code", "known_error": "In our tests on over 100 crystals, our DFT code's and VASP's mean charges of an element differed by 0.01 e in the median, and by about 0.3 e at most, in perchlorates, where our DFT code's match a calculation with all the electrons."}, "notes": ["A Bader charge is not an oxidation state: in a salt it's usually smaller, and in an alloy it also counts how the atoms share the space.", "Our own script averages the atoms' charges, and gives any maximum of the density on a bond between two like atoms of a non-metal or metalloid to those atoms.", "Electrons between the atoms, as in an electride, count as an atom's unless the density has a maximum there.", "The values leave out spin–orbit coupling.", "The remaining notes are on the crystal's structure and ground state.", "r²SCAN puts the magnetic metals Cr, Fe and Co too low in energy beside many of their compounds, so one that has been made can seem unstable, most of all where that element is among its competing phases.", "r²SCAN can give a metal moments that are too large, or that the real one lacks, and can choose the wrong order."], "caution": "The crystal's structure or ground state is in some doubt; see the notes after the results.", "values": {"mean_charges_e": {"Fe": 0.64, "Pt": -0.47, "Cu": 0.29}, "mean_basin_volumes_Å3": {"Fe": 10.7, "Pt": 16.7, "Cu": 11.2}}, "structure": {"cell": {"a": 2.728, "c": 25.696}, "sites": [["Fe", "3a", 0, 0, 0], ["Pt", "6c", 0, 0, 0.2504], ["Cu", "3b", 0, 0, 0.5]], "relaxed_in": "r²SCAN", "starting_structure": "a calculated one from the Alexandria database"}, "ground_state": {"method": "r²SCAN", "program": "our DFT code", "energy_above_hull_meV_per_atom": 125, "magnetic_order": "ferromagnetic"}, "notes_on_the_results": {"notes": ["The remaining notes are on the crystal's structure and ground state.", "The crystal lies 125 meV per atom above another structure of this formula, one from OQMD in space group I4/mmm.", "Another structure of this formula, one from the Materials Project in space group P4/mmm, lies 103 meV per atom below the crystal."]}, "run_times": {"this_property": ["Our DFT code, r²SCAN single point with Bader charges (4 atoms, 5,776 k-points, spin-polarised): 48 s on 16 vCPUs (Intel Xeon)."]}}